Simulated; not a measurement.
{"material": "rutile TiO₂ with 3 Sc for Ti and 1 interstitial Sc in 16 formula units, in the lowest arrangement found, stress-free", "wanted": "its energy against competing phases", "series": ["rutile TiO₂ with 3 M for Ti and 1 interstitial M in 16 formula units, in the lowest arrangement found, stress-free: M changes", "rutile TiO₂ with n times 3 Sc for Ti and 1 interstitial Sc, in the lowest arrangement found, stress-free: the share changes"], "method": "Plane-wave PAW DFT in VASP 6.6.1 (a patched build, r10), at 0 K and without spin, in a neutral periodic cell, Ti₁₃Sc₄O₃₂. It has a cutoff of 600 eV, mostly the GW potentials, a correction for Pulay stress, and 8 k-points, moved a quarter of a step off Γ. The learned potential PET-MAD relaxed all 147 distinct arrangements of the added and missing atoms. It then searched for distortions from 222 shaken starts, and PBEsol relaxed its lowest 6 minima and went on from the lowest. The arrangements had two searches, of which the second and longer favoured symmetric ones, and replaced the first only if PBEsol put it 3 meV per formula unit lower. As the cell repeats, its added Sc atoms form endless rows of sites under 4.7 Å apart. Each functional relaxed the atoms and the lattice itself, and went on downhill wherever a vibration at Γ was unstable, alone or with a strain, whose stiffness was taken from the learned potential. So only distortions with this cell's period were tried. Each other phase has its own search and relaxations, in a cell and on a k-mesh of its own. HSE06's energies are for the r²SCAN+rVV10 structures, as PBEsol's on a fine k-mesh plus the hybrid's change from it on a coarse one.", "definitions": "A formula unit is that of the undoped host, TiO₂, with its share of any added or missing atoms. Energies have no zero-point or thermal part, and no surfaces. A cell's framework is the bonds of the cations on Ti's sites, up to 1.3 times each one's mean length. The cell counts as its phase while it keeps most of the ideal framework's bonds, gains few others, and keeps roughly its shape, so it may be tilted, distorted, or rebuilt around a dopant. Coordinations are Hoppe's effective ones.", "known_errors": ["Against measurements, where the first method is judged by marks that were set beforehand.", "The enthalpy from undoped rutile to anatase, brookite and α-PbO₂-type TiO₂, in r²SCAN+rVV10, PBEsol, the LDA and HSE06: 3 changes are off by 169%, 287%, 240% and 305% of their mean size (mark 50%); the sign is right in 0, 0, 0 and 0 of 3 (mark 100%). That misses.", "Every method here puts undoped anatase, brookite and α-PbO₂-type TiO₂ below rutile, though all three are measured to lie above it.", "In four cases, finer k-meshes moved these energies by up to 1.5 meV per formula unit (6% of that difference), and HSE06's by up to 4 meV (1% of that one).", "A doped cell is one arrangement, and not an average over them. So the arrangement, and the cell's shape, can decide the sign of a change, and of a trend with the share.", "The learned potential slightly favours polar forms. Of the first 135 cells that were searched again from another seed, two ended lower, by 1 and 4 meV per formula unit. "], "the anatase phase's energy over the rutile one's, in meV per formula unit": {"r²SCAN+rVV10": 22.5, "PBEsol": -27.0, "LDA": -13.6, "HSE06": -39.0, "methods_agree_on_the_sign": "no"}, "changes": {"from": "rutile TiO₂, stress-free", "the anatase phase's energy over the rutile one's, in meV per formula unit": {"r²SCAN+rVV10": 26.8, "PBEsol": 35.8, "LDA": 21.0, "HSE06": 52.3, "methods_agree_on_the_sign": "yes"}}, "each_phase_in_r²SCAN+rVV10": {"rutile": {"space_group": "P1", "a_b_c_A": [4.694, 4.803, 2.977], "volume_per_formula_unit_A3": 33.52, "mean_bond_A_and_coordination": {"Ti": [1.925, 5.2], "Sc": [2.078, 5.9]}, "framework's_bonds": {"ideal": 96, "lost": 4, "new": 0}, "largest_shift_from_an_ideal_site_A": 0.49, "HSE06_gap_eV": 3.97}, "anatase": {"space_group": "P1", "a_b_c_A": [3.836, 3.909, 9.55], "volume_per_formula_unit_A3": 35.8, "mean_bond_A_and_coordination": {"Ti": [1.943, 5.6], "Sc": [2.062, 5.7]}, "framework's_bonds": {"ideal": 96, "lost": 0, "new": 0}, "largest_shift_from_an_ideal_site_A": 0.48, "HSE06_gap_eV": 3.7}}, "run_times": ["a search with the learned potential PET-MAD, 2 runs (49 atoms): 244 to 536 s each on 16 vCPUs (AMD EPYC, Intel Xeon).", "a search with the learned potential PET-MAD, 2 runs (49 atoms): 399 to 648 s each on 32 vCPUs (AMD EPYC).", "PBEsol relaxation in VASP, 14 runs (49 atoms): 377 to 864 s each on 32 vCPUs (AMD EPYC, Intel Xeon).", "PBEsol forces on displaced atoms in VASP, 36 runs (49 atoms): 1,448 to 5,259 s each on 32 vCPUs (AMD EPYC, Intel Xeon).", "r²SCAN+rVV10 relaxation in VASP, 4 runs (49 atoms): 1,049 to 2,287 s each on 32 vCPUs (AMD EPYC).", "PBEsol permittivity and Born charges by perturbation theory in VASP, 3 runs (49 atoms): 2,550 to 3,993 s each on 32 vCPUs (AMD EPYC, Intel Xeon).", "r²SCAN+rVV10 forces on displaced atoms in VASP, 25 runs (49 atoms): 1,148 to 3,457 s each on 32 vCPUs (AMD EPYC, Intel Xeon).", "r²SCAN+rVV10 relaxation under constant forces in VASP, 2 runs (49 atoms): 2,666 to 2,684 s each on 32 vCPUs (AMD EPYC).", "r²SCAN+rVV10 levels on a fine mesh in VASP (49 atoms): 1,438 s on 32 vCPUs (Intel Xeon).", "PBEsol relaxation under constant forces in VASP, 2 runs (49 atoms): 571 to 602 s each on 32 vCPUs (AMD EPYC, Intel Xeon).", "PBEsol levels on a fine mesh in VASP, 3 runs (49 atoms): 1,083 to 1,712 s each on 32 vCPUs (AMD EPYC, Intel Xeon).", "LDA relaxation in VASP, 2 runs (49 atoms): 435 to 1,117 s each on 32 vCPUs (AMD EPYC, Intel Xeon).", "LDA forces on displaced atoms in VASP, 12 runs (49 atoms): 308 to 7,558 s each on 32 vCPUs (AMD EPYC, Intel Xeon).", "LDA permittivity and Born charges by perturbation theory in VASP (49 atoms): 3,131 s on 32 vCPUs (AMD EPYC).", "LDA relaxation under constant forces in VASP, 2 runs (49 atoms): 649 to 705 s each on 32 vCPUs (AMD EPYC).", "LDA levels on a fine mesh in VASP (49 atoms): 906 s on 32 vCPUs (Intel Xeon).", "HSE06 single point in VASP, 2 runs (49 atoms): 1,960 to 2,263 s each on 32 vCPUs (AMD EPYC, Intel Xeon).", "dielectric-dependent hybrid single point in VASP (49 atoms): 2,518 s on 32 vCPUs (AMD EPYC).", "forces on displaced atoms in VASP, with no result as it passed its time limit: 9,004 s on 32 vCPUs (Intel Xeon)."]}